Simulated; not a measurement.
{"formula": "Tl5BiSe4", "space_group": "C2/m", "property": "band gap", "method": {"name": "HSE06, without phonons or spin–orbit coupling, but for the values that name the coupling", "program": "dft", "known_error": "In our tests on 56 compounds of Tl, Pb or Bi, HSE06 without spin–orbit coupling missed the measured gap by 0.5 eV on average, and was usually too wide."}, "notes": ["HSE06's band edges were sought on its k-mesh, at points where the ground state's bands lie at or near their edges, and where its own levels pointed to a narrower gap. So a place that symmetry doesn't fix is usually taken from those bands, and is only rough.", "The change that spin–orbit coupling makes to the gap is from HSE06 made self-consistent with it.", "In our tests on 16 gaps under 4 eV, HSE06 with the coupling was 0.2 eV narrower than measured on average, and it can be 1 eV narrower in an ionic crystal.", "Coordinates of k are in the reciprocal axes of the conventional cell.", "The remaining notes are on the crystal's structure and ground state.", "The ground state's two gaps alone don't show whether spin–orbit coupling has inverted the bands."], "caution": "Some of these results are doubtful; see the notes after them.", "values": {"band_gap_eV": 0.59, "gap_type": "indirect", "valence_top_at": "near k = (0.22, 0, −0.36)", "conduction_bottom_at": "near k = (0.66, 0.42, −0.2)", "least_direct_gap_eV": 0.96, "least_direct_gap_at": "zone-boundary point k = (0.5, 0.5, 0)", "band_gap_with_spin_orbit_eV": 0.43, "least_direct_gap_with_spin_orbit_eV": 0.68}, "structure": {"cell": {"a": 18.569, "b": 4.309, "c": 8.427, "beta": 114.9}, "sites": [["Tl", "2a", 0, 0, 0], ["Tl", "4i", 0.2918, 0, 0.1843], ["Tl", "4i", 0.3502, 0, 0.7215], ["Bi", "2c", 0, 0, 0.5], ["Se", "4i", 0.1632, 0, 0.5349], ["Se", "4i", 0.4589, 0, 0.2349]], "relaxed_in": "r²SCAN+rVV10", "starting_structure": "a calculated one from the Alexandria database"}, "ground_state": {"method": "r²SCAN+rVV10", "program": "dft", "energy_above_hull_meV_per_atom": 26, "band_gap_eV": 0.46, "band_gap_with_spin_orbit_eV": 0.31, "magnetic_order": "none"}, "notes_on_the_results": {"notes": ["In so narrow a gap the coupling may have inverted the bands, which this calculation doesn't check."]}, "run_times": {"this_property": ["HSE06 single point with band energies (10 atoms, 80 k-points, bands at 8 k-points): 18 s on 32 vCPUs (AMD EPYC).", "HSE06 single point with band energies, 2 runs (10 atoms): 11 s (16 k-points, bands at 7 k-points) and 37 s (30 k-points, bands at 9 k-points) on 16 vCPUs.", "HSE06+SOC single point with band energies (10 atoms, 30 k-points, bands at 4 k-points): 93 s on 32 vCPUs (AMD EPYC).", "Together these used 72 vCPU-minutes."]}}